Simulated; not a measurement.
{"formula": "MgCr2Se4", "space_group": "Fd-3m", "property": "relaxed structure and formation energy", "method": {"name": "r²SCAN", "program": "dft", "known_error": "On compounds other than oxides and halides in our tests, it missed measured formation enthalpies by 0.06 eV per atom and volumes by 1.6% on average. Its competing phases and elements may have used any of our builds. Put on one zero, their energies agreed within 0.13 meV per atom in nine of ten, but about one magnetic run in fifty ended in another state."}, "notes": ["A learned potential took the relaxation's first steps, and DFT finished it. No distortion of lower symmetry was looked for, except any that an order of spins or orbitals brings, so the crystal may be unstable against one.", "The hull is built from a list of measured and predicted phases of these elements, in the same method. Most of those were relaxed by a learned potential and then loosely by DFT, which in a few left the potential's cell as it was.", "In our tests the cohesive energies of 22 transition metals missed by 0.4 eV per atom on average, and a compound carries its elements' errors in proportion.", "The formation energy is relative to hcp Mg, antiferromagnetic bcc Cr and trigonal Se.", "Our list of phases has no other structure of this formula, so none was compared.", "The relaxed crystal is itself among the listed phases, one from the Materials Project.", "r²SCAN can choose the wrong magnetic order, or give one to a crystal that really has none."], "caution": "Some of these results are doubtful; see the notes after them.", "structure": {"origin_choice": 2, "cell": {"a": 10.717}, "sites": [["Mg", "8a", 0.125, 0.125, 0.125], ["Cr", "16d", 0.5, 0.5, 0.5], ["Se", "32e", 0.2623, 0.2623, 0.2623]], "relaxed_in": "r²SCAN", "before_relaxation": {"source": "a calculated one from the Materials Project", "space_group": "Fd-3m", "origin_choice": 2, "cell": {"a": 10.718}, "sites": [["Mg", "8a", 0.125, 0.125, 0.125], ["Cr", "16d", 0.5, 0.5, 0.5], ["Se", "32e", 0.2623, 0.2623, 0.2623]]}}, "values": {"formation_energy_eV_per_atom": -1.033, "energy_above_hull_meV_per_atom": 0, "cohesive_energy_eV_per_atom": 3.72, "band_gap_eV": 1.17, "gap_is_direct": false, "least_direct_gap_eV": 1.44, "density_g_per_cm3": 4.79, "volume_Å3_per_atom": 21.98, "magnetic_order": "ferromagnetic", "kind_of_order_is_decided_in_this_method": true, "net_moment_μB_per_formula_unit": 6.0, "dimensions_of_bonding": 3, "is_polar": false, "nearest_neighbours_Å": {"Cr–Se": 2.55, "Mg–Se": 2.55}, "neighbours": {"Mg": "4 Se at 2.55 Å [MgSe₄ tetrahedron]", "Cr": "6 Se at 2.55 Å [CrSe₆ octahedron, angles 84 to 96°]", "Se": "1 Mg at 2.55 Å and 3 Cr at 2.55 Å"}, "shortest_distances_of_other_pairs_Å": {"Cr–Cr": 3.79}, "lowest_mixture_of_other_formulas": [{"formula": "Cr2Se3", "space_group": "R-3", "share_of_atoms": 0.714, "formation_energy_eV_per_atom": -0.834, "structure_is_from": "the Materials Project"}, {"formula": "MgSe", "space_group": "P6_3mc", "share_of_atoms": 0.286, "formation_energy_eV_per_atom": -1.473, "structure_is_from": "the Materials Project"}], "energy_above_that_mixture_meV_per_atom": -16}, "notes_on_the_results": {"notes": ["Through its 4 Se, Mg shares corners with 12 Cr. Through its 6 Se, Cr shares edges with 6 Cr, and corners with 6 Mg.", "The MgSe in the mixture lies 11 meV per atom below a measured form, which is in space group Fm-3m (COD 9008673).", "The band gap is indirect, from Γ to a point near k = (0.92, 0, 0). Both edges of the gap belong to the majority spin. The least direct gap within one spin lies at a point near k = (0.8, 0, 0). Here k is in the reciprocal axes of the conventional cell.", "Without a U, the gap in r²SCAN of a compound with moments on an open d shell can be several times too narrow."]}, "run_times": {"relaxation_and_ground_state": ["r²SCAN single point, 10 runs: from 8 s (14 atoms, 3×3×3 k-mesh, light settings) to 35 s (28 atoms, 16 k-points, spin-polarised, light settings) on 4 vCPUs (AMD EPYC), summing to 3.0 min.", "r²SCAN single point (28 atoms, 64 k-points, spin-polarised): 23 s on 16 vCPUs (AMD EPYC).", "r²SCAN relaxation (14 atoms, 3×3×3 k-mesh, spin-polarised, 5 steps): 20 s on 4 vCPUs (AMD EPYC).", "r²SCAN relaxation (28 atoms, 25 k-points, spin-polarised, 4 steps): 30 s on 16 vCPUs (AMD EPYC).", "r²SCAN single point with band energies (14 atoms, 128 k-points, bands at 20 k-points, spin-polarised): 16 s on 16 vCPUs (AMD EPYC).", "r²SCAN single point with band energies, 2 runs (14 atoms, 128 k-points, spin-polarised): 18 s (bands at 12 k-points) and 27 s (bands at 11 k-points) on 4 vCPUs (AMD EPYC).", "Together these used 35 vCPU-minutes."]}}